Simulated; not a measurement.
{"formula": "Hf3N", "space_group": "R-3c", "property": "optical response and colour of a metal", "method": {"name": "r²SCAN", "program": "dft", "known_error": "In our tests on 21 metals, its reflectance near 633 nm missed the measured one by 4 percentage points in the median, but by 19 to 28 in copper, TiN and AuAl₂, and in an earlier test by 38 in VN."}, "notes": ["The spectrum is that of independent particles, without local fields or spin–orbit coupling. The free electrons' damping isn't calculated, but taken as 0.1 eV. The transitions between bands are smeared by 0.1 eV, and their lifetimes, which would smooth peaks and dips, are left out.", "A reflectance is a flat surface's at normal incidence, and the colour is that of its mirror reflection in daylight. They and ε are means over polarisations. The film is free-standing and has that mean ε, and the sunlight is AM1.5G. The sphere is far smaller than the wavelength, and a value for a range is a mean over photon energy.", "The lowest plasmon is taken as the first energy at which ε₁ rises through zero with an ε₂ under 2, or under 5 if that zero is sharp. The strongest peak of energy loss can lie far higher. Over 8 eV ε₁ often grazes zero, so the plasmon can be many eV wide, and another zero could have counted. Its energy hasn't been tested against measurement."], "caution": "The crystal's structure or ground state is in some doubt; see the notes after the results.", "structure": {"cell": {"a": 5.561, "c": 15.535}, "sites": [["Hf", "18e", 0.3451, 0, 0.25], ["N", "6b", 0, 0, 0]], "relaxed_in": "r²SCAN", "starting_structure": "a calculated one, made by putting other elements into a structure from the Materials Project or the Crystallography Open Database and relaxing it with the learned potential PET-OMat"}, "values": {"unscreened_plasma_energy_of_free_electrons_eV": 3.0, "least_unscreened_plasma_energy_over_polarisations_eV": 2.55, "polarisation_of_plasmon_and_onset": "along c", "lowest_plasmon_eV": 13.89, "interband_onset_eV": null, "reflectance_percent": {"450 nm": 48, "550 nm": 47, "633 nm": 48, "650 nm": 48}, "permittivity_at_633_nm": {"ε1": 5.0, "ε2": 18}, "interband_ε2": {"0.5 eV": 23, "0.75 eV": 25, "1 eV": 23, "1.25 eV": 23, "1.5 eV": 25, "2 eV": 18, "3 eV": 13, "5 eV": 6.7}, "colour_CIELAB": {"L*": 75, "a*": -1, "b*": 1, "C*": 1}, "sunlight_absorbed_by_an_opaque_piece_percent": 49, "daylight_through_a_10_nm_film_percent": 26, "width_of_hyperbolic_range_eV": 0.0, "absorption_of_a_small_sphere_in_water_um2_per_um3": {"400 to 700 nm": 15, "700 to 1350 nm": 4.9}, "mean_interband_ε2_from_800_to_2500_nm": 24}, "ground_state": {"method": "r²SCAN", "program": "dft", "energy_above_hull_meV_per_atom": 23, "magnetic_order": "none"}, "notes_on_the_results": {"notes": ["The free electrons' plasma energy is 3.00 eV (2.5 across c and 3.7 along c). The plasmon is given for light polarised along c, where the crystal conducts best. That polarisation's ε₁ first rises through zero at 0.75 eV, but with an ε₂ of 15 that is too damped to count as a plasmon. The lowest zero that is sharp, or has little loss, is the plasmon at 13.89 eV.", "Up to 8 eV, the mean ε₂ of the transitions between bands has a local peak of 8.1 at 7.5 eV. For light polarised along c, the ε₂ of the transitions between bands is already over 1 at 0.3 eV, the lowest energy that is looked at, so no onset is given. A clear window, in which it stays under 1 just above the plasmon, is looked for only where the plasmon lies under 5 eV.", "At 633 nm, depending on the polarisation, it reflects 47% across c and 49% along c, a contrast of 2 points.", "The absorption of a small sphere of it in water has no strong, clear peak between 0.5 and 5 eV, but rises to 55 μm² per μm³ by 5 eV. The sphere's plasmon needs ε₁ near −3.5 and a small ε₂.", "From 2.97 eV to 4.19 eV, ε₁ is negative for one polarisation and positive for another, and that is the widest of several such stretches. But to count as hyperbolic it has to be larger in size than ε₂ in both, and no such range is 0.05 eV wide. Within that stretch it comes nearest at 3.36 eV, where ε is −2.7 + 11i across c and 2.7 + 9.1i along c.", "The remaining notes are on the crystal's structure and ground state.", "The crystal lies 23 meV per atom above another structure of this formula, one from Alexandria in space group P6_322."]}, "run_times": {"this_property": ["r²SCAN single point with independent-particle optics (8 atoms, 448 k-points, 72 empty bands): 18 min on 4 vCPUs (AMD EPYC)."]}}